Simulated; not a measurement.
{"formula": "C16H20MnN8O6", "space_group": "P-1", "property": "refractive index and optical absorption", "method": {"name": "r²SCAN+rVV10 by independent particles, moved to HSE06's gap, without excitons, local fields, phonons or spin–orbit coupling", "program": "dft", "known_error": "We have no test on magnets, and in our tests on 54 other crystals with direct gaps over 1.2 eV, it missed the refractive index measured below the gap by 3% on average."}, "notes": ["The onsets share the error of HSE06's gap. In our tests on eight chalcogenides of divalent manganese, HSE06 missed the measured gap by 0.3 eV on average, and was about 1 eV too narrow in the one oxide.", "Coordinates of k are in the reciprocal axes of the conventional cell.", "The remaining notes are on the crystal's structure and ground state.", "r²SCAN makes azides too stable beside N₂. So an azide can seem stable though the real one would release energy by giving off N₂.", "Without a U, the gap in r²SCAN+rVV10 of a compound with moments on an open d shell can be several times too narrow.", "r²SCAN+rVV10 can choose the wrong magnetic order, or give one to a crystal that really has none."], "caution": "Some of these results are doubtful; see the notes after them.", "values": {"refractive_index_at_long_wavelengths": 1.81, "electronic_permittivity": 3.31, "refractive_index_at_589_nm": 1.67, "refractive_index_at_589_nm_by_polarisation": {"at 37° from c": 1.46, "at 41° from a": 1.68, "at 25° from b": 1.83}, "birefringence_at_long_wavelengths": 0.494, "birefringence_at_589_nm": 0.369, "abbe_number": null, "onset_of_direct_absorption_at_1_per_μm_eV": 1.89, "onset_above_band_gap_eV": 0.05, "onset_of_direct_absorption_at_10_per_μm_eV": 5.0, "direct_absorption_at_589_nm_per_μm": 7.6, "efficiency_of_an_ideal_solar_cell_0.5_μm_thick_by_direct_absorption_percent": 19.2}, "structure": {"cell": {"a": 5.255, "b": 9.573, "c": 10.326, "alpha": 68.46, "beta": 74.71, "gamma": 79.72}, "sites": [["Mn", "1a", 0, 0, 0], ["C", "2i", 0.0482, 0.6378, 0.8097], ["C", "2i", 0.122, 0.5122, 0.9386], ["C", "2i", 0.1455, 0.1046, 0.673], ["C", "2i", 0.3065, 0.6542, 0.5706], ["C", "2i", 0.3332, 0.1907, 0.5409], ["C", "2i", 0.3588, 0.1656, 0.413], ["C", "2i", 0.4413, 0.7733, 0.7009], ["C", "2i", 0.5001, 0.7154, 0.4529], ["O", "2i", 0.0527, 0.9379, 0.342], ["O", "2i", 0.2177, 0.0773, 0.7884], ["O", "2i", 0.2582, 0.0946, 0.0741], ["N", "2i", 0.2042, 0.5982, 0.273], ["N", "2i", 0.2299, 0.6915, 0.1612], ["N", "2i", 0.2552, 0.7864, 0.0463], ["N", "2i", 0.2758, 0.6871, 0.6903], ["H", "2i", 0.0424, 0.2633, 0.1606], ["H", "2i", 0.0894, 0.3994, 0.2306], ["H", "2i", 0.192, 0.4079, 0.9143], ["H", "2i", 0.1655, 0.5835, 0.572], ["H", "2i", 0.2435, 0.0309, 0.175], ["H", "2i", 0.2307, 0.0932, 0.4051], ["H", "2i", 0.2818, 0.5436, 0.9695], ["H", "2i", 0.4393, 0.1245, 0.0304], ["H", "2i", 0.3998, 0.793, 0.8017], ["H", "2i", 0.5113, 0.695, 0.3552]], "relaxed_in": "r²SCAN+rVV10", "starting_structure": "a measured one from the Crystallography Open Database"}, "ground_state": {"method": "r²SCAN+rVV10", "program": "dft", "energy_above_hull_meV_per_atom": 247, "magnetic_order": "ferromagnetic", "kind_of_order_is_decided_in_this_method": false}, "notes_on_the_results": {"notes": ["Every transition is moved up by 1.20 eV, which makes the least direct gap 1.89 eV, as in HSE06. The band gap in HSE06 is 1.84 eV, and without a phonon or the flip of a spin nothing is absorbed between the two.", "The transition across r²SCAN+rVV10's least direct gap, at a point near k = (0.41, 0.53, 0.23), is weak: its Kane energy 2|p|²/m is 0.07 eV, as a mean over polarisations. No transition at that point up to 3.0 eV higher has a mean Kane energy of 1 eV.", "Some polarisation reaches 1 per μm at 1.89 eV, and each has done so by 4.25 eV. But they don't all reach it at once until 4.83 eV.", "Up to 9 eV, the mean ε₂, smoothed, has 5 peaks, of which the lowest in energy and the most prominent are 1.4 at 2.0 eV, 2.7 at 5.5 eV, 3.9 at 6.2 eV and 3.6 at 7.2 eV.", "Light of 589 nm lies above the direct gap, so the index there is the real part of a complex one, which we haven't tested and which can change fast with the wavelength. The mean index doesn't rise from 656 nm to 486, where it is 2.19 and 1.70, so it has no Abbe number.", "The mean indices, the absorption, its onsets and the efficiency are from n and k averaged over the three principal polarisations, whose permittivities are the eigenvalues of the complex tensor. The electronic permittivity is the mean of those eigenvalues in the static limit, and so needn't be the mean index squared. At 589 nm the three polarisations have indices of 1.57, 1.64 and 1.80, and coefficients 4πk/λ of 21, 1.1 and 0.82 per μm. The principal polarisations aren't all linear here, so their indices differ from those of linear ones, which give the birefringence. The onsets that are given for single polarisations are for linear ones, which needn't be these. Where the polarisations differ much, a real film or powder can be far from their mean, depending on its grains' size and orientation.", "Sunlight (AM1.5G) offers 18.5 mA/cm² above the band gap of 1.84 eV, of which a film 500 nm thick on a mirror, with no reflection at its front, absorbs 13.6. With only the radiative loss of a perfect absorber with that gap, a film's efficiency would be 19.2%. That is as uncertain as the absorption near the edge.", "The shift exceeds the gap that it corrects, so the strength of the absorption near the edge is uncertain. Where that absorption is strong, the index is uncertain too, even at long wavelengths. In a magnet one shift for all transitions is crude, and those within an ion's own shell, which colour many such crystals, are missing. Local fields would lower the index and the absorption most for light polarised perpendicular to its chains.", "The remaining notes are on the crystal's structure and ground state.", "Its volume ends 6% smaller than in the measured structure from which it began. The calculation leaves out thermal and zero-point expansion.", "The magnetic order is undecided, since the lowest states are too close to rank with confidence."]}, "run_times": {"this_property": ["HSE06 single point with band energies (51 atoms, 16 k-points, bands at 7 k-points, spin-polarised): 99 s on 16 vCPUs (AMD EPYC).", "r²SCAN+rVV10 single point with independent-particle optics, 2 runs (51 atoms, 96 k-points, spin-polarised): 90 s (1 k-point for the optics, 66 empty bands) and 30 min (122 empty bands) on 16 vCPUs (AMD EPYC).", "Together these used 8.9 vCPU-hours."]}}